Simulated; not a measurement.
{"material": "amorphous Cu₆₇Co₂₂P₁₁", "nominal_atomic_percent": {"Co": 22.0, "Cu": 67.0, "P": 11.0}, "how_its_cells_were_made": "The learned potential PET-OMat-S 1.0 cooled 6 melts of about 100 atoms (starting temperature 1600 to 1800 K) at 18 to 56 K/ps, with its pressure corrected to DFT's, to 45% of their starting temperature, and then to 300 K in a few ps. VASP, in r²SCAN at one k-point, with collinear spin from a ferromagnetic start, then relaxed each glass's atoms and volume at 0 K. So fast a quench leaves more disorder than a real glass has, and the composition may really crystallise or unmix.", "caution": "Some of these results are doubtful; see the notes after them.", "cell": "Number 4 of 6. One cell's values scatter about the glass's.", "atoms_in_the_cell": {"Co": 22, "Cu": 67, "P": 11}, "structure": {"method": "A learned potential's quench, relaxed in r²SCAN by VASP.", "cubic_cell_side_angstrom": 10.504, "positions_angstrom": {"Co": [[4.21, 2.59, 2.11], [5.34, 6.13, 3.75], [9.01, 5.78, 3.8], [2.82, 6.56, 6.69], [3.23, 3.41, 10.49], [2.83, 5.77, 4.3], [10.26, 1.93, 9.93], [8.6, 3.85, 2.1], [2.3, 4.94, 1.81], [6.78, 5.0, 5.49], [5.19, 4.93, 1.43], [8.04, 9.04, 5.78], [6.12, 3.68, 3.4], [5.73, 9.64, 5.37], [7.86, 2.3, 0.16], [10.44, 2.01, 3.54], [5.98, 7.38, 5.86], [0.48, 3.25, 1.46], [1.97, 3.39, 3.62], [7.21, 7.87, 3.76], [10.24, 5.67, 1.25], [0.8, 0.59, 1.43]], "Cu": [[5.11, 1.41, 0.05], [7.74, 8.07, 10.13], [3.7, 7.01, 2.08], [4.02, 2.35, 4.8], [7.95, 2.8, 6.77], [6.22, 7.22, 1.58], [2.24, 1.11, 9.84], [10.19, 1.44, 7.17], [9.5, 5.91, 9.12], [10.45, 9.72, 6.34], [3.23, 10.25, 5.12], [1.59, 8.18, 5.26], [1.01, 6.85, 3.06], [0.07, 3.41, 5.71], [0.86, 5.08, 7.43], [6.06, 8.72, 8.08], [10.19, 7.4, 7.18], [1.72, 8.68, 7.73], [8.89, 0.86, 5.13], [9.17, 10.16, 2.8], [6.82, 10.41, 9.7], [8.42, 3.36, 4.51], [1.61, 1.62, 5.47], [7.71, 5.54, 0.38], [0.34, 8.79, 1.72], [1.55, 2.76, 8.05], [7.06, 9.58, 1.57], [2.34, 0.47, 7.43], [3.6, 10.48, 1.29], [10.27, 8.06, 9.93], [3.19, 4.65, 8.3], [1.67, 7.05, 0.76], [4.21, 10.29, 8.95], [2.46, 8.96, 2.89], [5.0, 8.94, 2.79], [2.58, 0.97, 3.29], [7.2, 0.37, 7.07], [3.57, 5.86, 10.35], [4.78, 0.89, 6.75], [5.22, 5.99, 7.76], [3.97, 8.86, 6.86], [9.82, 8.16, 4.21], [6.43, 1.87, 5.15], [5.09, 8.89, 0.22], [9.15, 10.13, 0.23], [5.36, 4.14, 9.58], [1.15, 4.49, 9.88], [9.02, 5.11, 6.53], [0.38, 10.3, 8.9], [8.79, 7.61, 1.81], [0.71, 10.21, 4.09], [1.6, 6.69, 8.95], [5.27, 3.53, 6.79], [3.79, 7.77, 8.94], [8.74, 9.28, 8.23], [7.7, 6.99, 7.81], [7.54, 1.66, 2.85], [6.35, 2.15, 8.53], [2.16, 9.18, 10.26], [5.86, 6.62, 9.83], [3.9, 7.92, 4.62], [2.57, 3.95, 6.03], [3.9, 2.3, 8.43], [5.17, 0.76, 3.33], [7.32, 4.63, 8.32], [0.56, 5.92, 5.25], [9.68, 3.58, 8.25]], "P": [[4.03, 4.37, 3.24], [9.42, 1.65, 1.52], [9.4, 3.97, 10.5], [2.27, 2.12, 1.43], [7.18, 5.5, 2.74], [4.57, 5.55, 5.71], [0.08, 4.44, 3.27], [8.51, 1.24, 8.78], [8.17, 6.9, 5.5], [7.15, 10.1, 3.86], [6.18, 3.0, 1.27]]}}, "density": {"method": "The volume that VASP's r²SCAN gave after the learned potential's quench.", "known_error": "Against 31 measured amorphous metals it was 3% high on average, and its root-mean-square error in a change was 9%.", "g_per_cm3": 8.45}, "notes_on_the_results": {"caution": ["Some or all of this alloy's cells have partly unmixed, into domains about as wide as a cell. So the values can depend on the cell's size, and needn't be a uniform glass's."]}}